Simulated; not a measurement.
{"formula": "GdAl2", "space_group": "Fd-3m", "property": "the elastic constants, and the bulk, shear and Young's moduli", "method": {"name": "small strains, starting from the crystal as relaxed in r²SCAN+D3", "program": "our DFT code", "run_in": "r²SCAN+D3", "as_run": ["Our DFT code strained the relaxed crystal, in r²SCAN+D3."], "in_general": "The cell is strained slightly along each independent direction, its atoms are relaxed, and the elastic constants are read from the stresses, in the ground state's own method and magnetic order. The moduli are Hill's means for a dense polycrystal at 0 K. They say how a perfect crystal gives at first, and nothing of when it yields or breaks. Our DFT code, VASP or ABINIT gives the forces and stresses, and our own scripts fit the constants to them. Outside our DFT code they also relax the atoms, and they correct VASP's stress for its cutoff."}, "notes": ["Our DFT code strained the relaxed crystal, in r²SCAN+D3."], "structure": {"origin_choice": 2, "cell": {"a": 7.84}, "sites": [["Gd", "8a", 0.125, 0.125, 0.125], ["Al", "16d", 0.5, 0.5, 0.5]], "relaxed_in": "r²SCAN+D3", "starting_structure": "a calculated one from the Materials Project"}, "values": {"bulk_modulus_in_GPa": 85, "shear_modulus_in_GPa": 72, "Young's_modulus_in_GPa": 168}, "notes_on_the_results": {"notes": ["Elastic constants in GPa (atoms relaxed under strains of about 2%): C₁₁ = 185, C₁₂ = 34.6, C₄₄ = 69.9.", "A polycrystal, by Hill's mean: bulk modulus 84.6 GPa, shear modulus 71.9 GPa, Young's modulus 168 GPa, Poisson's ratio 0.17."]}, "run_times": {"this_calculation": ["Our DFT code, r²SCAN+D3 relaxation in a fixed cell for the elastic constants, 3 runs (6 atoms, 12×12×12 k-mesh, spin-polarised): from 10 s (1 step) to 47 s (3 steps) on 16 vCPUs (AMD EPYC), summing to 1.7 min."]}}